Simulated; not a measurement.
{"formula": "Tl2ScPuSe4", "space_group": "P2/m", "property": "magnetic ground state among collinear orders", "method": {"name": "r²SCAN+rVV10", "program": "dft", "known_error": "On compounds of Ce, Yb and the actinides in our tests, it told rightly whether a magnet has a net moment or is an antiferromagnet in 29 of 41, and gave moments to 30 of 43 that have no magnetic order."}, "notes": ["The moments are spins alone, and a site's is that within a sphere whose radius is about 0.4 of its atom's shortest bond.", "A label such as Se2 counts that element's sites, in the structure's order.", "The values with spin–orbit coupling rest on a further run, with no atom moved and the spins started along c. All the others leave it out. A small change in an actinide's spin doesn't show that the coupling matters little.", "A partly filled 5f shell has several states in r²SCAN, and a calculation can end in one that is up to 0.1 eV per atom above the lowest, with another gap and another ranking of the magnetic orders.", "The moments on plutonium are the spins alone, without the orbital moment, which opposes the spin and is usually as large or larger. The real moments on plutonium, and their order, may be quite different, or they may vanish. With five 5f electrons plutonium's real moment is about 1 μB at most, and with six it is zero, so a larger spin here doesn't mean a larger real moment.", "The fillings of the 5f orbitals in these states weren't compared, so some of the difference between them may not be a coupling of the spins.", "r²SCAN puts the filled 5f levels of plutonium too high and the empty ones too low, so the real gap may be much wider than r²SCAN's.", "With spin–orbit coupling a gap in r²SCAN+rVV10 is usually too narrow, so it needn't be nearer the real one than the gap without."], "caution": "Some of these results are doubtful; see the notes after them.", "structure": {"cell": {"a": 7.142, "b": 4.074, "c": 7.969, "beta": 106.84}, "sites": [["Tl", "1a", 0, 0, 0], ["Tl", "1e", 0.5, 0.5, 0], ["Sc", "1f", 0, 0.5, 0.5], ["Pu", "1g", 0.5, 0, 0.5], ["Se", "2m", 0.2172, 0, 0.6984], ["Se", "2n", 0.2479, 0.5, 0.2946]], "relaxed_in": "r²SCAN+rVV10", "starting_structure": "a calculated one from the Alexandria database"}, "values": {"magnetic_order": "antiferromagnetic", "kind_of_order_is_decided_in_this_method": true, "net_moment_μB_per_formula_unit": 0.0, "site_moments_μB": {"Pu": [4.8, -4.8], "Se2": [0.05, -0.05]}, "with_spin_orbit": {"sizes_of_spin_moments_μB": {"Pu": 4.62}}, "without_it_on_the_same_k_points": {"sizes_of_spin_moments_μB": {"Pu": 4.81}}, "list_of_orders": [{"order": "the ground state's order (spins opposed in none of the Pu–Pu pairs at 4.10 Å, all at 7.09 Å and none at 7.99 Å)", "energy_meV_per_magnetic_atom": -19.4}, {"order": "spins opposed in all of the Pu–Pu pairs at 4.10 Å, all at 7.09 Å and none at 7.99 Å", "energy_meV_per_magnetic_atom": -2.8}, {"order": "spins opposed in none of the Pu–Pu pairs at 4.10 Å, none at 7.09 Å and all at 7.99 Å", "energy_meV_per_magnetic_atom": -1.9}, {"order": "spins opposed in all of the Pu–Pu pairs at 4.10 Å, all at 7.09 Å and all at 7.99 Å", "energy_meV_per_magnetic_atom": -1.2}, {"order": "parallel spins", "energy_meV_per_magnetic_atom": 0}]}, "ground_state": {"method": "r²SCAN+rVV10", "program": "dft", "energy_above_hull_meV_per_atom": 13}, "notes_on_the_results": {"notes": ["By their coarse meshes of k-points, the list's energies can be several meV off.", "Spins are parallel out to 4.07 Å, and opposed in all of the Pu–Pu pairs at 7.14 Å and in none at 7.97 Å. The spins form alternating (100) layers, 6.8 Å apart.", "This is the lowest state found from eight collinear starts. The list's distances and energies, per Pu, are from rougher runs with fewer k-points, on the structure relaxed from parallel spins. With the two compared states relaxed and with the full k-points, this state lies 23 meV per Pu below parallel spins. The list leaves out further states, from −0.9 up."]}}